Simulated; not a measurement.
{"property": "binding energies and charge levels of a defect pair", "host": "zinc-blende GaAs", "formula": "GaAs", "space_group": "F-43m", "defect": "Cu on a site of Ga next to Ga on a site of As", "symbol": "Cu_Ga–Ga_As", "method": "The defects' values and the gaps are calculated by DFT, and not measured. The main ones are the hybrid HSE06's, with r²SCAN's beside them where those were obtained. The program is the DFT code (and for some runs version 0.2.0), a plane-wave PAW code, at 420 eV, with one mean-value k-point in each supercell. In every functional the cell is held at r²SCAN's lattice, and the host's sites and the distances between them are r²SCAN's. At each charge r²SCAN relaxed many starts in the small cell (sites, bonds made or broken, spins and random moves), and the best of those in the main cell. HSE06 then relaxed the best few at the charges that might be stable, with further starts where a carrier might settle on one atom. In the main cell the lowest states' energies add r²SCAN's change from that k-point to a 2×2×2 mesh. Charged cells have Kumagai and Oba's correction (Phys. Rev. B 89, 195205), by our own code, with the static permittivity. Band edges are the perfect crystal's in the same functional, a hybrid's from a coarse mesh plus r²SCAN's change to a fine one, and they aren't shifted to the measured gap. As a check of the size, r²SCAN's lowest structures were relaxed again in the large cell. There is no spin–orbit coupling, dispersion term or vibrational energy. Each run's spin is collinear and fixed. Open shells with no net spin were tried only on dangling bonds in a covalent crystal, or where some moments had turned over by themselves. Holes on separate anions were mostly tried only with parallel spins, so their net spin is undecided.", "known_error": "Against 60 measured levels of pairs, most of them in Si and none a deep one in an oxide, this method's HSE06 missed by 0.09 eV on average and by at most 0.42, so close levels or spins may be in the wrong order, and 14 of the 60 came out metastable or at or beyond a band's edge. Against 18 measured binding energies HSE06 missed by 0.21 eV on average and by at most 0.74, nearly always binding too strongly. Other functionals' values weren't checked against measurements. Levels in wide-gap oxides and nitrides are probably less sure, since they move with the share of exact exchange. The large cell moved about 95% of r²SCAN's levels and bindings by 0.09 eV or less, though it tends to move a layered host's further. Searching 61 defects again, with three times the random moves, found a lower state in HSE06 for 5 of them, by 0.2 to 0.5 eV, and at 7 of 183 stable charges.", "definitions": "The two parts are nearest neighbours of their kinds of site, and an interstitial lies beside its partner or on an atom beside it. A binding energy is the separate parts' energy less the pair's, so it's positive where they attract. At a fixed charge the parts share it in the cheapest way that their counted states allow, which may leave a hole (h⁺) or an electron (e⁻) to the crystal. At a given Fermi level each has its own stable charge, and electrons come and go at that level. A neutral defect is the lowest of its neutral state and its charged ones with their carriers given to the crystal, at the band's edge or self-trapped. Each charge has the lowest sites, shape and spin that were found for it, so a level may join states on unlike sites. Levels are thermodynamic. Stable charges, structures and unlabelled values are HSE06's. A level at or just beyond an edge is of a localised state, and may lie inside the real gap, above all where HSE06's is too narrow. Another functional's values are for the same charges, from its own valence band, and may lie outside its own gap. They're left out where no such state was obtained in it, or its lowest isn't counted. A state isn't counted if a carrier has over 30% of its weight spread on the far half of the atoms, so shallow, hydrogen-like levels are missing, and such a donor or acceptor shows as charged across the gap. Nor is one in which the host breaks down at an extreme charge, by joining its anions with more holes than the parts bring or by further atoms leaving their sites, though most that have a milder charge's shape do count, as do most pairs with v_O at +2. Such states weren't searched in full. A state's energy is its cell's less the perfect cell's, with its electrons exchanged at the valence band's top and no reservoir for its atoms. Its nearest atoms are in Å from its middle. An atom's moment is the spin in its share of the cell, which can be a neighbour's dangling bond's. A small v is a vacancy.", "notes_with_values_in_HSE06_unless_they_name_another_method": ["Some of these results are doubtful; see the notes after them."], "band_gap_eV": {"HSE06": 1.35, "r2SCAN": 0.96}, "binding_energies": {"at_fixed_charge": [{"reaction": "Cu_Ga(0) + Ga_As(+1) + h⁺ → Cu_Ga–Ga_As(+2)", "binding_eV": {"HSE06": 2.27}}, {"reaction": "Cu_Ga(-1) + Ga_As(+1) → Cu_Ga–Ga_As(0)", "binding_eV": {"HSE06": 1.54, "r2SCAN": 1.32, "r2SCAN_in_the_large_cell": 1.3}}, {"reaction": "Cu_Ga(-1) + Ga_As(0) → Cu_Ga–Ga_As(-1)", "binding_eV": {"HSE06": 1.27, "r2SCAN": 1.06, "r2SCAN_in_the_large_cell": 1.07}}, {"reaction": "Cu_Ga(-1) + Ga_As(-1) → Cu_Ga–Ga_As(-2)", "binding_eV": {"HSE06": 1.09, "r2SCAN": 0.81, "r2SCAN_in_the_large_cell": 0.81}}], "by_fermi_level_in_HSE06": [{"fermi_level": "the valence band's top", "reaction": "Cu_Ga(0) + Ga_As(+1) → Cu_Ga–Ga_As(+2) + e⁻", "binding_eV": {"HSE06": 2.27}}, {"fermi_level": "mid-gap", "reaction": "Cu_Ga(-2) + Ga_As(-1) → Cu_Ga–Ga_As(-2) + e⁻", "binding_eV": {"HSE06": 0.9}}, {"fermi_level": "the conduction band's bottom", "reaction": "Cu_Ga(-2) + Ga_As(-2) → Cu_Ga–Ga_As(-2) + 2 e⁻", "binding_eV": {"HSE06": -0.4}}], "between_neutral_defects_in_HSE06": {"binding_eV": {"HSE06": 1.56}, "with_their_carriers_in_the_crystal": []}}, "stable_charges_in_HSE06": [2, 0, -1, -2], "charge_transition_levels": [{"transition": "(+2/0)", "above_valence_band_eV": {"HSE06": 0.45, "r2SCAN": 0.12, "r2SCAN_in_the_large_cell": 0.11}, "below_conduction_band_in_HSE06_eV": 0.9}, {"transition": "(0/-1)", "above_valence_band_eV": {"HSE06": 0.46, "r2SCAN": 0.26, "r2SCAN_in_the_large_cell": 0.26}, "below_conduction_band_in_HSE06_eV": 0.88}, {"transition": "(-1/-2)", "above_valence_band_eV": {"HSE06": 0.62, "r2SCAN": 0.51, "r2SCAN_in_the_large_cell": 0.5}, "below_conduction_band_in_HSE06_eV": 0.73}], "levels_of_metastable_charges_between": [{"transition": "(+2/+1)", "above_valence_band_eV": {"HSE06": 0.7, "r2SCAN": 0.19}, "below_conduction_band_in_HSE06_eV": 0.65}, {"transition": "(+1/0)", "above_valence_band_eV": {"HSE06": 0.2, "r2SCAN": 0.05}, "below_conduction_band_in_HSE06_eV": 1.15}], "parts_alone": {"Cu_Ga": {"stable_charges_in_HSE06": [0, -1, -2], "charge_transition_levels": [{"transition": "(0/-1)", "above_valence_band_eV": {"HSE06": 0.18, "r2SCAN": 0.16, "r2SCAN_in_the_large_cell": 0.14}, "below_conduction_band_in_HSE06_eV": 1.17}, {"transition": "(-1/-2)", "above_valence_band_eV": {"HSE06": 0.49, "r2SCAN": 0.42, "r2SCAN_in_the_large_cell": 0.42}, "below_conduction_band_in_HSE06_eV": 0.86}]}, "Ga_As": {"stable_charges_in_HSE06": [1, 0, -1, -2], "charge_transition_levels": [{"transition": "(+1/0)", "above_valence_band_eV": {"HSE06": 0.2, "r2SCAN": 0.0, "r2SCAN_in_the_large_cell": 0.04}, "below_conduction_band_in_HSE06_eV": 1.15}, {"transition": "(0/-1)", "above_valence_band_eV": {"HSE06": 0.44, "r2SCAN": 0.26, "r2SCAN_in_the_large_cell": 0.23}, "below_conduction_band_in_HSE06_eV": 0.91}, {"transition": "(-1/-2)", "above_valence_band_eV": {"HSE06": 0.71, "r2SCAN": 0.53, "r2SCAN_in_the_large_cell": 0.54}, "below_conduction_band_in_HSE06_eV": 0.63}]}}, "states": [{"method": "HSE06, with r²SCAN's change to the finer mesh in its energy", "charge": 2, "stable_for_fermi_levels_eV": [0.0, 0.45], "net_spin_μB": 0, "structure": "One Cu lies between the sites, with 3 Ga at 2.49 Å and 3 As at 2.75 to 2.76 Å. A 4-fold site of As is empty, 1.78 Å from the Cu.", "energy_eV": {"HSE06": -1764.187}, "of_which_Kumagai_Oba_correction_eV": 0.292, "nearest_atoms": ["Cu -0.52 0.51 -0.51", "Ga 1.91 0.90 -0.90", "Ga -0.90 -1.92 -0.90", "Ga -0.90 0.91 1.92", "As -2.33 -0.47 -2.33", "As -2.33 2.33 0.47", "As 0.48 2.33 -2.33", "Ga 2.20 -2.20 2.20", "Ga -3.79 0.92 -0.92", "Ga -0.92 0.92 -3.79", "Ga -0.92 3.80 -0.92"], "next_state_found": {"method": "HSE06", "higher_by_eV": {"HSE06": 0.65}, "net_spin_μB": 0, "structure": "One Ga lies between the sites, with 1 Cu at 2.33 Å, 5 As at 2.82 to 3.61 Å and 2 Ga at 2.91 Å. One Cu lies 0.64 Å from a 4-fold site of Ga, with 3 As at 2.32 to 2.39 Å and 1 Ga at 2.33 Å. A 4-fold site of As is empty, 1.15 Å from the Ga and 3.10 Å from the Cu. Those two atoms are 2.33 Å apart."}}, {"method": "HSE06, with r²SCAN's change to the finer mesh in its energy", "charge": 1, "stable_for_fermi_levels_eV": null, "net_spin_μB": 1, "structure": "One Ga lies 0.93 Å from a 4-fold site of As, with 1 Cu at 2.38 Å, 2 Ga at 2.62 to 2.63 Å and 1 As at 2.98 Å. One Cu lies 0.49 Å from a 4-fold site of Ga, with 3 As at 2.33 to 2.36 Å and 1 Ga at 2.38 Å. Those two atoms are 2.38 Å apart. Its largest moments, in μB, are 0.21 on Ga, 0.16 on Ga and 0.13 on Ga.", "energy_eV": {"HSE06": -1763.486}, "of_which_Kumagai_Oba_correction_eV": 0.059}, {"method": "HSE06, with r²SCAN's change to the finer mesh in its energy", "charge": 0, "stable_for_fermi_levels_eV": [0.45, 0.46], "net_spin_μB": 0, "structure": "One Ga lies 0.66 Å from a 4-fold site of As, with 1 Cu at 2.45 Å and 2 Ga at 2.46 to 2.48 Å. One Cu lies 0.40 Å from a 4-fold site of Ga, with 3 As at 2.33 to 2.34 Å and 1 Ga at 2.45 Å. Those two atoms are 2.45 Å apart.", "energy_eV": {"HSE06": -1763.283}, "of_which_Kumagai_Oba_correction_eV": 0, "nearest_atoms": ["Ga 0.89 -0.60 -0.58", "Cu -0.89 0.60 0.58", "As -2.02 1.77 -1.09", "As -2.00 -1.09 1.74", "As 0.85 1.70 1.69", "Ga 2.08 -2.47 0.49", "Ga 2.04 0.49 -2.49"], "next_state_found": {"method": "HSE06, with r²SCAN's change to the finer mesh in its energy", "higher_by_eV": {"HSE06": 0.05}, "net_spin_μB": 2, "structure": "One Ga lies on a 4-fold site of As, with 1 Cu at 2.51 Å and 3 Ga at 2.60 to 2.62 Å. One Cu lies 0.30 Å from a 4-fold site of Ga, with 3 As at 2.34 Å and 1 Ga at 2.51 Å. Those two atoms are 2.51 Å apart. Its largest moments, in μB, are 0.44 on Ga, 0.21 on Ga, 0.17 on Ga and 0.17 on Ga."}}, {"method": "HSE06, with r²SCAN's change to the finer mesh in its energy", "charge": -1, "stable_for_fermi_levels_eV": [0.46, 0.62], "net_spin_μB": 1, "structure": "One Ga lies on a 4-fold site of As, with 3 Ga at 2.42 to 2.53 Å and 1 Cu at 2.64 Å. One Cu lies on a 4-fold site of Ga, with 3 As at 2.34 Å and 1 Ga at 2.64 Å. Those two atoms are 2.64 Å apart. Its largest moments, in μB, are 0.20 on Ga, 0.14 on Ga and 0.12 on Ga.", "energy_eV": {"HSE06": -1762.818}, "of_which_Kumagai_Oba_correction_eV": 0.11, "nearest_atoms": ["Ga 0.78 -0.78 -0.73", "Cu -0.78 0.78 0.73", "As -1.98 1.98 -0.87", "As -1.96 -0.85 1.94", "As 0.84 1.95 1.94", "Ga 2.15 -2.17 0.69", "Ga 2.12 0.70 -2.25", "Ga -0.71 -2.13 -2.25"]}, {"method": "HSE06, with r²SCAN's change to the finer mesh in its energy", "charge": -2, "stable_for_fermi_levels_eV": [0.62, 1.35], "net_spin_μB": 0, "structure": "One Ga lies on a 4-fold site of As, with 3 Ga at 2.41 Å and 1 Cu at 2.76 Å. One Cu lies 0.31 Å from a 4-fold site of Ga, with 3 As at 2.33 Å and 1 Ga at 2.76 Å. Those two atoms are 2.76 Å apart.", "energy_eV": {"HSE06": -1762.203}, "of_which_Kumagai_Oba_correction_eV": 0.379, "nearest_atoms": ["Ga 0.80 0.80 0.79", "Cu -0.80 -0.80 -0.79", "As -1.97 -1.96 0.85", "As 0.85 -1.96 -1.96", "As -1.97 0.84 -1.97", "Ga 2.13 2.12 -0.71", "Ga -0.71 2.12 2.13", "Ga 2.14 -0.69 2.14"]}, {"method": "HSE06, with r²SCAN's change to the finer mesh in its energy", "charge": -3, "stable_for_fermi_levels_eV": null, "net_spin_μB": 1, "structure": "One Cu lies on a 4-fold site of Ga, with 3 As at 2.34 Å and 1 Ga at 2.46 Å. One Ga lies on a 4-fold site of As, with 3 Ga at 2.39 to 2.40 Å and 1 Cu at 2.46 Å. Those two atoms are 2.46 Å apart. Its largest moments, in μB, are 0.31 on Ga and 0.19 on Cu.", "energy_eV": {"HSE06": -1760.334}, "of_which_Kumagai_Oba_correction_eV": 0.822}], "search": {"charges_tried": [-6, -5, -4, -3, -2, -1, 0, 1, 2, 3, 4], "r2SCAN_relaxations_in_the_small_cell": 459, "r2SCAN_relaxations_in_the_main_cell": 51, "HSE06_relaxations": 18}, "host_crystal": {"lattice": "relaxed in r²SCAN", "primitive_cell_Å": ["2.8335 -2.8335 0.0000", "-2.8335 0.0000 -2.8333", "2.8335 2.8335 0.0000"], "atoms_Å": ["Ga 0.0000 0.0000 0.0000", "As 1.4167 -1.4167 -1.4167"], "static_permittivity_in_r2SCAN_xx_yy_zz": [13.6, 13.6, 13.6], "supercells": {"small": {"atoms": 64, "nearest_image_Å": 11.3}, "main": {"atoms": 216, "nearest_image_Å": 17.0, "matrix": [[3, 6, 3], [3, 0, 3], [3, 0, -3]], "k_point": [0.23, -0.23, -0.25]}, "large": {"atoms": 440, "nearest_image_Å": 23.7}}}, "notes_on_the_results": {"notes_with_values_in_HSE06_unless_they_name_another_method": ["Cu_Ga–Ga_As(+2) is metastable: in r²SCAN the same atoms are 0.18 eV lower as another defect, which isn't counted and wasn't itself searched. There: One Cu lies on a 4-fold site of As, with 4 Ga at 2.53 to 2.57 Å.", "Cu_Ga–Ga_As(0) has another spin within 0.1 eV, so its spin is undecided.", "In r²SCAN, at some Fermi levels, the atoms of Cu_Ga–Ga_As are lower as another defect of charge +1, which isn't counted. There: One Cu lies on a 4-fold site of As, with 4 Ga at 2.40 to 2.48 Å. Its largest moments, in μB, are 0.24 on Ga and 0.22 on Cu.", "Ga_As(+1) has another spin within 0.1 eV, so its spin is undecided.", "Ga_As(0) has another spin within 0.1 eV, so its spin is undecided."]}, "run_times": ["search of many r²SCAN relaxations, four at a time, in the small cell, 15 runs (64 atoms): 711 to 2,534 s each on 16 vCPUs (AMD EPYC).", "r²SCAN relaxation, in the main cell: 72 s on 32 vCPUs (AMD EPYC).", "r²SCAN relaxation, in the main cell, 52 runs: 7 to 40 s each on one H100.", "HSE06 band edges, in the primitive cell (2 atoms): 15 s on 32 vCPUs (AMD EPYC).", "r²SCAN band edges, in the primitive cell, 2 runs (2 atoms): 6 to 25 s each on 32 vCPUs (AMD EPYC).", "HSE06 relaxation, in the main cell, 19 runs: 16 to 128 s each on one H100.", "r²SCAN single point, in the main cell on 2×2×2 k-points: 273 s on 32 vCPUs (AMD EPYC).", "r²SCAN single point, in the main cell on 2×2×2 k-points, 21 runs: 11 to 23 s each on one H100.", "r²SCAN single point, in the main cell, 9 runs: 5 to 9 s each on one H100.", "r²SCAN relaxation, in the large cell, 5 runs: 14 to 92 s each on one H100."]}